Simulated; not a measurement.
{"formula": "Ca6PdAg3", "space_group": "P2_1/m", "property": "Bader charges", "method": {"name": "r²SCAN, with Bader's analysis of the density", "program": "our DFT code", "known_error": "In our tests on over 100 crystals, our DFT code's and VASP's mean charges of an element differed by 0.01 e in the median, and by about 0.3 e at most, in perchlorates, where our DFT code's match a calculation with all the electrons."}, "notes": ["Sites are numbered by element in the order of the structure's list, and are given only where an element's atoms differ by 0.05 e or more.", "A Bader charge is not an oxidation state: in a salt it's usually smaller, and in an alloy it also counts how the atoms share the space.", "Our own script averages the atoms' charges, and gives any maximum of the density on a bond between two like atoms of a non-metal or metalloid to those atoms.", "Electrons between the atoms, as in an electride, count as an atom's unless the density has a maximum there."], "structure": {"cell": {"a": 11.24, "b": 4.166, "c": 13.506, "beta": 110.79}, "sites": [["Ca", "2e", 0.0182, 0.25, 0.3833], ["Ca", "2e", 0.0772, 0.25, 0.9052], ["Ca", "2e", 0.407, 0.25, 0.5765], ["Ca", "2e", 0.6495, 0.25, 0.8876], ["Ca", "2e", 0.6594, 0.25, 0.2094], ["Ca", "2e", 0.744, 0.25, 0.6724], ["Pd", "2e", 0.4229, 0.25, 0.2872], ["Ag", "2e", 0.1508, 0.25, 0.1558], ["Ag", "2e", 0.4088, 0.25, 0.9686], ["Ag", "2e", 0.8026, 0.25, 0.464]], "relaxed_in": "r²SCAN", "starting_structure": "a calculated one from the Alexandria database"}, "values": {"mean_charges_e": {"Ca": 1.26, "Pd": -2.08, "Ag": -1.82}, "charges_of_unlike_sites_e": {"Ca1": 1.17, "Ca2": 1.26, "Ca3": 1.27, "Ca4": 1.33, "Ca5": 1.27, "Ca6": 1.24, "Ag1": -1.96, "Ag2": -1.46, "Ag3": -2.04}, "mean_basin_volumes_Å3": {"Ca": 18.5, "Pd": 42.3, "Ag": 47.5}}, "ground_state": {"method": "r²SCAN", "program": "our DFT code", "energy_above_hull_meV_per_atom": 71, "magnetic_order": "none"}, "run_times": {"this_property": ["Our DFT code, r²SCAN single point with Bader charges (20 atoms, 160 k-points): 66 s on 16 vCPUs (Intel Xeon)."]}}